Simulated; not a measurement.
{"formula": "Ag2ScF5", "space_group": "Pnma", "property": "band gap under pressure", "method": {"name": "r²SCAN, from cells of slightly less and more volume with the shape and atoms relaxed, at 0 K", "program": "dft", "known_error": "In our tests of r²SCAN on nine mostly stiff crystals without moments, the gap's dE/d ln V was on average 1.0 eV from the measured one and its dE/dP 7 meV per GPa, though a soft crystal's error per GPa can be many times that."}, "notes": ["The remaining notes are on the crystal's structure and ground state.", "r²SCAN puts Cu's and Ag's filled d levels too high, so such a compound's gap is typically 1 to 2 eV too narrow, and can close."], "caution": "Some of these results are doubtful; see the notes after them.", "values": {"gap_slope_with_pressure_meV_per_GPa": -6.2, "gap_slope_with_log_volume_eV": 0.43, "least_direct_gap_slope_with_log_volume_eV": 0.43, "hydrostatic_bulk_modulus_GPa": 69.2}, "structure": {"cell": {"a": 10.161, "b": 6.65, "c": 6.159}, "sites": [["Ag", "8d", 0.172, 0.0031, 0.0391], ["Sc", "4c", 0.0042, 0.25, 0.5693], ["F", "4c", 0.017, 0.25, 0.9031], ["F", "4c", 0.1662, 0.25, 0.3781], ["F", "4c", 0.3095, 0.25, 0.8334], ["F", "8d", 0.0745, 0.5405, 0.6507]], "relaxed_in": "r²SCAN", "starting_structure": "a guess, made by putting other elements into another crystal's structure, and relaxing or resizing it with learned potentials"}, "ground_state": {"method": "r²SCAN", "program": "dft", "energy_above_hull_meV_per_atom": 0, "band_gap_eV": 2.35, "magnetic_order": "none"}, "notes_on_the_results": {"notes": ["With 2% less and more volume (steps of 0.02 in ln V), and the shape and atoms relaxed, the pressure changes by +1.47 and −1.30 GPa, which is a bulk modulus of 69.2 GPa. Each 1% of volume changes a by 0.44%, b by 0.10% and c by 0.45%.", "The r²SCAN gap changes by −6 meV when squeezed and by +11 meV when stretched, so dE/d ln V is 0.43 eV and dE/dP is −6.2 meV per GPa. The two sides differ, so that slope is rough.", "The gap stays direct, so the least direct gap has nearly the same slope.", "A slope of under 1 eV in the volume is within the method's error, so even its sign is unsure."]}, "run_times": {"this_property": ["r²SCAN relaxation in a fixed cell, 8 runs (32 atoms, 90 k-points): from 21 s (1 step) to 66 s (4 steps) on 16 vCPUs (Intel Xeon), summing to 7.2 min.", "r²SCAN single point with band energies, 3 runs (32 atoms, 24 k-points, bands at 28 k-points): 19 to 21 s each on 16 vCPUs (Intel Xeon), summing to 61 s.", "Together these used 2.2 vCPU-hours."]}}